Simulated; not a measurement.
{"film": "amorphous In–Ga–Zn oxide (In:Ga:Zn = 1:1:2)", "defect": "an oxygen vacancy", "method": "Plane-wave PAW DFT in VASP 6.6.1, with the potentials In_d, Ga_d_GW, Zn, O and H, at 450 eV, in a periodic amorphous cell of about 72 metal atoms, made self-consistent at the one k-point (¼, ¼, ¼). Each run begins with a rough one in PBEsol, which in a charged cell gives a BRMIX warning, as it starts from neutral atoms. Every run is a single point at a structure that r²SCAN relaxed in our DFT code, in a cell that a learned potential had quenched. A defect's structure is a minimum from a search about one site. It needn't be the lowest there, nor its charge the stable one. The cell has one defect for about 100 O, and a uniform background cancels any charge. Its O are matched to the perfect film's by the least movement, which also names any vacant site, and a distance from the defect is from the nearest of that site and its H. r²SCAN and LAK are meta-GGAs, and HSE06 is a screened hybrid. A quadrupole coupling, as NMR sees it, is C_Q = eQV_zz/h, where V_zz is the largest principal value in size of the electric field gradient at the nucleus, with the atoms at rest and no spin. η is that tensor's asymmetry, from 0 to 1, and near 1 the sign of C_Q means little. Q is 2.85783 for ²H, −25.58 for ¹⁷O, 772 for ¹¹⁵In, 107 for ⁷¹Ga and 122 for ⁶⁷Zn, in mb (Pyykkö, Mol. Phys. 116, 1328, 2018), the last good to 8%. The cores are frozen, so their polarisation is left out. The atoms described are any H, any hydroxyl's O, the nearest metal to any H on metal and, where electrons are trapped, the nearby metal or pair of metals whose spheres gain most s electrons in r²SCAN. Beside an H, those must also match the metals that hold the electrons in our DFT code. If that leaves no O or no metal, the most changed one is added, which is that within 4 Å whose 1s level the defect moves most, up or down. In, Ga and Zn count as bonded to O within 2.65, 2.35 and 2.5 Å, and to H within 2.45, 2.2 and 2.25, and H to O within 1.3.", "film's_making": "The film is modelled by 8 cubic, periodic and stoichiometric cells of 162 atoms, with no surface and no hydrogen of their own. A learned potential cooled each from a melt, at 30 K/ps from 1,900 to 700 K, at no pressure. Most compositions were cooled more slowly, but those like this one then tend to crystallise. r²SCAN relaxed the cells to zero pressure, though a cube keeps a shear stress of about 1 GPa, and aged them: it put a vacancy (neutral, and +2) or a proton at each O, or a hydride beside each metal atom, relaxed, undid that and relaxed again, and kept any form that was over 0.04 eV lower with no O–O or metal–metal bond. A wider search can still find lower ones. A sputtered or ALD film isn't made so, and its structure may differ.", "known_errors": "Against PySCF's r²SCAN with all electrons in 11 small molecules, the gradients at In, Ga and Zn were on average 10 to 12% too small with the usual potentials, and 2 to 4% with semicore ones, which free the next s and p shells. With either they were about 4% too small at O, and 3% too large at H. In four cells of amorphous InGaZnO₄, semicore potentials raised In's by 10%, Ga's by 9% and Zn's by 4%. No value here is corrected for that. In five defects' cells with the usual potentials, a cutoff of 600 eV or four k-points moved an element's in r²SCAN by under 1% on average. No larger cell was tried, and no second code has repeated a film.", "lab_check": "Against seven measured couplings of Zn, Ga and O in crystalline oxides and hydroxides, r²SCAN's median miss was 20%, which misses our bar of 15%, LAK's 20% and HSE06's 18%. r²SCAN's were 20 to 26% too small at three Ga, 43% at the one Zn, and up to 17% too large at three O. With semicore potentials, which we tried afterwards, its median miss was 18%. We found none at In or H, or in a film.", "series": "Quadrupole couplings: oxygen vacancies in amorphous In–Ga–Zn oxide (In:Ga:Zn = 1:1:2)", "cell": {"name": "cell 7, site 139", "atoms_with_no_defect": "In18 Ga18 Zn36 O90", "side_Å": 12.91, "film's_density_g/cm³": 5.67}, "charge": "+2", "metals_about_the_vacant_site_in_the_perfect_film": "GaZn3", "atoms_within_4_Å_of_the_defect_or_described_below,_by_their_numbers_in_this_cell,_xyz_in_Å": "the vacant site: 0.00 0.00 0.00; Zn 65: -1.81 0.51 -1.22; Zn 69: -0.20 1.58 1.62; O 78: -1.20 1.94 -0.06; Zn 54: 2.05 -0.01 -1.03; Ga 34: -0.79 -1.99 1.65; O 98: 0.91 -1.51 2.11; O 95: -2.29 -0.98 1.55; O 110: -0.40 -2.91 0.05; O 113: 1.63 1.69 -1.88; O 126: 1.18 2.65 0.95; O 94: 1.82 -1.65 -1.94; Zn 40: 0.45 3.06 -0.80; O 144: 3.18 0.07 0.47; O 114: -2.73 -1.14 -1.27; O 119: -0.68 0.70 3.20; Zn 64: 0.30 -2.92 -1.75; O 117: -1.42 1.18 -2.93; Zn 56: 0.42 1.28 -3.47; Ga 20: -3.31 -1.92 0.29; Ga 26: -2.94 2.66 0.20", "nuclei": [{"nucleus": "¹⁷O of atom 78", "is": "the most changed O within 4 Å", "neighbours_(and_how_many_O_each_metal_has)": "Ga at 1.91 Å (4 O), Zn at 1.94 Å (4 O), Zn at 1.99 Å (3 O), Zn at 2.13 Å (4 O)", "from_the_defect_Å": 2.28, "in_the_perfect_film": "Ga at 1.82 Å (4 O), Zn at 2.06 Å (4 O), Zn at 2.06 Å (4 O), Zn at 2.07 Å (4 O)", "moved_from_there_Å": 0.41, "in_the_perfect_film_in_r²SCAN": {"C_Q_MHz": -2.51, "η": 0.25}, "C_Q_MHz": {"r²SCAN": 2.07, "LAK": 2.0, "HSE06": 2.14}, "η": {"r²SCAN": 0.84, "LAK": 0.9, "HSE06": 0.84}}, {"nucleus": "⁶⁷Zn of atom 54", "is": "the most changed metal within 4 Å", "neighbours": "O at 1.88, 1.89 and 1.95 Å; nearest metal Ga at 2.95 Å", "from_the_defect_Å": 2.3, "in_the_perfect_film": "O at 1.93, 1.95, 2.00 and 2.04 Å; nearest metal Ga at 3.14 Å", "moved_from_there_Å": 0.35, "in_the_perfect_film_in_r²SCAN": {"C_Q_MHz": -9.7, "η": 0.86}, "C_Q_MHz": {"r²SCAN": 53.4, "LAK": 54.4, "HSE06": 53.9}, "η": {"r²SCAN": 0.17, "LAK": 0.16, "HSE06": 0.18}}], "other_atoms_within_4_Å": {"columns": "the atom (and its neighbours), its distance from the defect in Å, C_Q in MHz in the perfect film in r²SCAN, the same here in r²SCAN, LAK and HSE06, and η here in r²SCAN", "rows": ["Zn 65 (4 O) 2.24 30.9 47.8 48.5 48.4 0.24", "Zn 69 (3 O, was 4 O) 2.27 21.6 49.4 50.1 50.3 0.58", "Ga 34 (4 O) 2.70 -9.9 -23.1 -23.1 -24.1 0.52", "O 98 (InGaZn) 2.75 4.42 3.25 3.00 3.41 0.67", "O 95 (InGa2) 2.93 5.92 5.16 4.81 5.39 0.44", "O 110 (In2GaZn) 2.94 2.68 -3.34 -3.14 -3.40 0.64", "O 113 (GaZn3) 3.01 -2.21 2.26 2.22 2.36 0.77", "O 126 (GaZn2) 3.06 4.83 4.59 4.18 4.79 0.29", "O 94 (In2Zn2) 3.13 1.77 2.13 1.97 2.21 0.81", "Zn 40 (4 O) 3.20 -22.3 -26.2 -26.5 -27.4 0.45", "O 144 (GaZn2) 3.22 5.19 4.66 4.32 4.79 0.11", "O 114 (InGaZn) 3.22 3.98 3.62 3.37 3.73 0.60", "O 119 (InGaZn2) 3.35 2.70 2.66 2.56 2.69 0.53", "Zn 64 (4 O) 3.42 19.2 21.7 22.2 22.1 0.72", "O 117 (Zn3, was InZn3) 3.46 1.77 1.93 1.67 2.11 0.26", "Zn 56 (4 O) 3.72 10.1 12.3 12.4 12.6 0.69", "Ga 20 (4 O) 3.83 20.7 -18.4 -18.2 -19.1 0.93", "Ga 26 (4 O) 3.97 13.7 -17.5 -17.5 -18.3 0.37"]}, "run_times": ["r²SCAN ground state, with core levels and field gradients, in VASP, 2 runs (161 to 162 atoms): 710 to 869 s each on 16 vCPUs (AMD EPYC).", "LAK ground state, with core levels and field gradients, in VASP (161 atoms): 701 s on 16 vCPUs (AMD EPYC).", "HSE06 ground state, with core levels and field gradients, in VASP (161 atoms): 4,168 s on 16 vCPUs (AMD EPYC)."]}